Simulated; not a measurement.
{"formula": "TiPdSn", "space_group": "P6_3/mmc", "property": "electric field gradients and quadrupole couplings", "method": {"name": "r²SCAN", "program": "our DFT code", "known_error": "In our tests on 74 crystals, none a known magnet or with a U, 83 quadrupole couplings lay typically 10% from the measured ones, but small ones can be far off, and in four salts with nearly degenerate d orbitals Fe's Mössbauer splittings were mostly 1.6 to 3 times too large."}, "notes": ["The gradients are for atoms at rest. Vzz is the tensor's principal value of largest size. A coupling is the size of eQVzz/h, for the isotope's tabulated quadrupole moment Q (Stone, IAEA, INDC(NDS)-0833, 2021).", "Spin–orbit coupling is left out, which can move the gradients at and beside Sn. In our tests it moved some heavy elements' by next to nothing, and Bi's in Bi₂Se₃ by over half.", "The gradient at Pd is what is left of large parts that cancel. In our repeats of gradients over 0.3 × 10²¹ V/m² that passed our other checks, our DFT code's and VASP's sizes differed by over a quarter at 3 of 36 sites of Pd and 12 of 55 of Pt.", "The gradients are those of the magnetic state, whose order, uneven filling of the orbitals or slight distortion can give a site a gradient or an asymmetry that the structure's symmetry forbids. Where it makes a site's atoms differ, the largest is given. An NQR line leaves out the hyperfine field of that order, which would split it.", "The remaining notes are on the crystal's structure and ground state.", "A non-collinear magnetic order, of which none was calculated, may be lower."], "caution": "Some of these results are doubtful; see the notes after them.", "values": {"sites": {"Ti": {"Vzz_1e21_V_per_m2": -4.32, "asymmetry": 0.11, "Vzz_axis": "along c (towards a neighbouring Ti)", "isotope": "49Ti", "quadrupole_coupling_size_MHz": 25.8, "highest_NQR_line_MHz": 5.53}, "Pd": {"Vzz_1e21_V_per_m2": 1.88, "asymmetry": 0.01, "isotope": "105Pd", "quadrupole_coupling_size_MHz": 30.0, "highest_NQR_line_MHz": 9.01}, "Sn": {"Vzz_1e21_V_per_m2": 16.4, "asymmetry": 0.02}}}, "structure": {"cell": {"a": 4.572, "c": 5.871}, "sites": [["Ti", "2a", 0, 0, 0], ["Pd", "2c", "1/3", "2/3", 0.25], ["Sn", "2d", "1/3", "2/3", 0.75]], "relaxed_in": "r²SCAN", "starting_structure": "a calculated one from the Open Quantum Materials Database"}, "ground_state": {"method": "r²SCAN", "program": "our DFT code", "energy_above_hull_meV_per_atom": 92, "magnetic_order": "antiferromagnetic"}, "notes_on_the_results": {"notes": ["Among the atoms of Ti, Vzz lies along 2 different directions.", "At Pd and Sn, a coarser mesh of k-points may change the gradient by up to a quarter, or by 0.04 × 10²¹ V/m² where it is small.", "The remaining notes are on the crystal's structure and ground state.", "The crystal's relaxation began in space group P6_3mc with 6 atoms in the primitive cell, and ended within 0.03 Å of the higher symmetry of space group P6_3/mmc.", "The crystal lies 92 meV per atom above another structure of this formula, one from the Materials Project in space group F-43m.", "Only some starts reach its moments, and DFT often gives such a metal moments that the real one lacks, so this one's may not be real.", "In its magnetic order, a distortion strains the crystal by up to 0.6% and shifts atoms by up to 0.01 Å, which is averaged out in the structure that is given."]}, "run_times": {"this_property": ["Our DFT code, r²SCAN single point with electric field gradients, 3 runs (12 atoms, spin-polarised): from 73 s (420 k-points) to 3.4 min (864 k-points) on 16 vCPUs (Intel Xeon), summing to 6.9 min."]}}